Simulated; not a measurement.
{"formula": "MgNbF6", "space_group": "C2/m", "property": "surface energy and band edges", "of": {"face": "(1 1 -1)", "termination": "half a plane of F, with F at 1.55 Å beneath it as cut"}, "method": {"name": "r²SCAN on a slab, with HSE06 for the band edges that are marked so", "program": "our DFT code", "known_error": "Magnets with a gap are untested, and on ten faces of other crystals ionisation energies were on average 0.8 eV too low in r²SCAN and 0.4 eV off in HSE06, and up to 1.7 and 1.1 too low."}, "notes": ["The slab was started in the crystal's magnetic order, and no other was tried at the face.", "The band edges are the crystal's own, and leave out the face's states in the gap.", "The moments are sizes, for each element's outermost atoms, however deep those lie. Each is within a sphere whose radius is about 0.4 of its atom's shortest bond, so a change in that bond at the face changes the value by that alone.", "The cut leaves half of one plane on each side, and a face that ends in a whole plane can have very different values.", "The cut breaks 6.7 Mg–F (1.98 Å) bonds per nm², for the two new faces together.", "The slab's atoms weren't shaken in DFT, so any distortion that orders the orbitals at the face may have been missed. In our tests with a U on six faces whose ions have a choice of orbitals, shaking lowered two surface energies, by 12 and 23%.", "The slab is bare and stoichiometric. A learned potential (PET-OMat) chose its cut and starting positions, from which r²SCAN relaxed it, with its middle held. A reconstruction may have been missed.", "The remaining notes are on the crystal's structure and ground state.", "r²SCAN can choose the wrong magnetic order, or give one to a crystal that really has none."], "caution": "The crystal's structure or ground state is in some doubt; see the notes after the results.", "values": {"surface_energy_J_per_m2": 0.33, "ionisation_energy_eV": 5.27, "electron_affinity_eV": 4.5, "ionisation_energy_hse06_eV": 6.41, "electron_affinity_hse06_eV": 4.07, "gap_at_face_eV": 0.42, "filled_surface_states_above_valence_top_eV": 0.35, "tensile_surface_stress_averaged_over_directions_N_per_m": 0.0, "outer_atoms_move_out_from_slab_middle_A": {"F": 0.01}, "moment_within_spheres_of_topmost_atoms_μB": {"Nb": 0.43}, "their_moment_within_spheres_in_the_crystal_μB": {"Nb": 0.49}}, "structure": {"cell": {"a": 9.07, "b": 5.698, "c": 5.331, "beta": 122.88}, "sites": [["Mg", "2a", 0, 0, 0], ["Nb", "2d", 0, 0.5, 0.5], ["F", "4i", 0.252, 0, 0.1492], ["F", "8j", 0.0427, 0.2465, 0.2945]], "relaxed_in": "r²SCAN", "starting_structure": "a calculated one, made by putting other elements into a structure from the Materials Project or the Crystallography Open Database and relaxing it with the learned potential PET-OMat", "slab": {"atoms": 160, "thickness_A": 19.5, "surface_cell": {"a": 11.11, "b": 11.95, "gamma": 63.6}}}, "ground_state": {"method": "r²SCAN", "program": "our DFT code", "energy_above_hull_meV_per_atom": 11, "magnetic_order": "ferromagnetic", "kind_of_order_is_decided_in_this_method": false}, "repeats": [{"of": "a slab", "report": ["VASP repeated this slab, with its atoms where our DFT code left them. Its figures, with our DFT code's in brackets, are: surface energy 0.33 J/m² (0.33 J/m²); surface stress 0.0 N/m (0.0 N/m); ionisation energy 5.27 eV (5.27 eV); electron affinity 4.50 eV (4.50 eV).", "Its runs were for 2 slabs together."]}], "notes_on_the_results": {"notes": ["The remaining notes are on the crystal's structure and ground state.", "The crystal's relaxation began in space group Fm-3m with 8 atoms in the primitive cell, and didn't keep that symmetry.", "The magnetic order is undecided, since the lowest states are too close to rank with confidence.", "Without a U, the gap in r²SCAN of a compound with moments on an open d shell can be several times too narrow."]}, "run_times": {"this_property": ["The learned potential PET-OMat, first guess at the structure, which DFT may not use (32 atoms): 12 s on 4 vCPUs (AMD EPYC).", "The learned potential PET-OMat, screening and relaxations of candidate slabs, 4 runs: from 2.1 min (at most 96 atoms, 1 face) to 8.9 min (at most 200 atoms, 5 faces) on 16 vCPUs (AMD EPYC), summing to 21 min.", "Our DFT code, r²SCAN relaxation in a fixed cell, 6 runs (spin-polarised, cell with vacuum): from 4.0 min (96 atoms, 8 k-points, 6 steps) to 8.9 min (160 atoms, 6 k-points, 8 steps) on 16 vCPUs (Intel Xeon), summing to 37 min.", "Our DFT code, r²SCAN single point, 12 runs (spin-polarised): from 29 s (96 atoms, 3 k-points, cell with vacuum) to 5.2 min (160 atoms, 12 k-points, cell with vacuum) on 16 vCPUs, summing to 28 min.", "Our DFT code, r²SCAN single point with band energies, 3 runs (160 atoms, spin-polarised, cell with vacuum): from 5.2 min (10 k-points, bands at 13 k-points) to 16 min (12 k-points, bands at 14 k-points) on 16 vCPUs (Intel Xeon), summing to 38 min.", "Our DFT code, r²SCAN single point with band energies, 2 runs (8 atoms, bands at 1 k-point, spin-polarised): 5 s (60 k-points) and 21 s (180 k-points) on 4 vCPUs (Intel Xeon).", "Our DFT code, HSE06 single point with band energies (8 atoms, 60 k-points, bands at 2 k-points, spin-polarised): 16 s on 16 vCPUs (Intel Xeon).", "Our DFT code, HSE06 single point, 3 runs (96 atoms, spin-polarised, cell with vacuum): from 9.5 min (3 k-points) to 20 min (4 k-points) on 16 vCPUs (Intel Xeon), summing to 46 min.", "Together these used 45 vCPU-hours.", "These runs were for 3 cuts of its faces together."]}}